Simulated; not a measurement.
{"formula": "MnNi14Al", "space_group": "P4/mmm", "property": "electric field gradients and quadrupole couplings", "method": {"name": "r²SCAN", "program": "our DFT code", "known_error": "In our tests on 74 crystals, none a known magnet or with a U, 83 quadrupole couplings lay typically 10% from the measured ones, but small ones can be far off, and in four salts with nearly degenerate d orbitals Fe's Mössbauer splittings were mostly 1.6 to 3 times too large."}, "notes": ["The gradients are for atoms at rest. Vzz is the tensor's principal value of largest size. A coupling is the size of eQVzz/h, for the isotope's tabulated quadrupole moment Q (Stone, IAEA, INDC(NDS)-0833, 2021). A site's number counts its element's sites in the structure's order.", "The gradients are those of the magnetic state, whose order, uneven filling of the orbitals or slight distortion can give a site a gradient or an asymmetry that the structure's symmetry forbids. Where it makes a site's atoms differ, the largest is given. An NQR line leaves out the hyperfine field of that order, which would split it.", "The remaining notes are on the crystal's structure and ground state.", "r²SCAN can give a metal moments that are too large, or that the real one lacks, and can choose the wrong order."], "caution": "Some of these results are doubtful; see the notes after them.", "structure": {"cell": {"a": 4.96, "c": 7.032}, "sites": [["Mn", "1a", 0, 0, 0], ["Ni", "1b", 0, 0, 0.5], ["Ni", "1d", 0.5, 0.5, 0.5], ["Ni", "2e", 0, 0.5, 0.5], ["Ni", "2f", 0, 0.5, 0], ["Ni", "8r", 0.2506, 0.2506, 0.2555], ["Al", "1c", 0.5, 0.5, 0]], "relaxed_in": "r²SCAN", "starting_structure": "a calculated one from the Alexandria database"}, "values": {"sites": {"Mn": {"Vzz_1e21_V_per_m2": -0.43, "asymmetry": 0.0, "isotope": "55Mn", "quadrupole_coupling_size_MHz": 3.4, "highest_NQR_line_MHz": 1.02}, "Ni1": {"Vzz_1e21_V_per_m2": 1.44, "asymmetry": 0.0, "isotope": "61Ni", "quadrupole_coupling_size_MHz": 5.65, "highest_NQR_line_MHz": 2.83}, "Ni2": {"Vzz_1e21_V_per_m2": -0.86, "asymmetry": 0.0, "isotope": "61Ni", "quadrupole_coupling_size_MHz": 3.36, "highest_NQR_line_MHz": 1.68}, "Ni3": {"Vzz_1e21_V_per_m2": 1.14, "asymmetry": 0.03, "isotope": "61Ni", "quadrupole_coupling_size_MHz": 4.45, "highest_NQR_line_MHz": 2.23}, "Ni4": {"Vzz_1e21_V_per_m2": 0.58, "asymmetry": 0.82, "isotope": "61Ni", "quadrupole_coupling_size_MHz": 2.25, "highest_NQR_line_MHz": 1.25}, "Ni5": {"Vzz_1e21_V_per_m2": 1.4, "asymmetry": 0.39, "isotope": "61Ni", "quadrupole_coupling_size_MHz": 5.5, "highest_NQR_line_MHz": 2.82}, "Al": {"Vzz_1e21_V_per_m2": -0.12, "asymmetry": 0.0, "Vzz_axis": "along c", "isotope": "27Al", "quadrupole_coupling_size_MHz": 0.411, "highest_NQR_line_MHz": 0.123}}}, "ground_state": {"method": "r²SCAN", "program": "our DFT code", "energy_above_hull_meV_per_atom": 23, "magnetic_order": "ferromagnetic"}, "notes_on_the_results": {"notes": ["At Al, a coarser mesh of k-points changes the gradient by 8%.", "By Löwdin's projections, Al's p orbital along the axis of Vzz holds 0.94 electrons, and the two across it 0.93 each on average. These counts move charge from anions to cations, so they compare only between sites with like neighbours, and to about 0.03 electron. In our tests an imbalance of under 0.2 electron followed the gradient poorly.", "The gradient at Ni1, Ni2, Ni3, Ni4 and Ni5 is less sure than the known error says. In our repeats of gradients over 0.3 × 10²¹ V/m² that passed our other checks, our DFT code's and VASP's sizes differed by over a quarter at 17 of 48 sites of Ni and 12 of 44 of Ir, against 4% of all others.", "At Mn, Ni1, Ni2, Ni3, Ni4 and Ni5, a coarser mesh of k-points may change the gradient by up to a quarter, or by 0.04 × 10²¹ V/m² where it is small.", "Where the asymmetry is near 1, Vzz's sign and axis say little."]}, "run_times": {"this_property": ["Our DFT code, r²SCAN single point with electric field gradients, 2 runs (16 atoms, spin-polarised): 43 s (490 k-points) and 73 s (1,134 k-points) on 16 vCPUs (AMD EPYC).", "Our DFT code, r²SCAN single point (16 atoms, 1,210 k-points, spin-polarised): 2.0 min on 16 vCPUs (AMD EPYC).", "Together these used 63 vCPU-minutes."]}}